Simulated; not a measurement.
{"formula": "CrSnSe3", "space_group": "P2_1/m", "property": "magnetocrystalline anisotropy and orbital moments", "method": {"name": "r²SCAN with spin–orbit coupling, in the projected form, by second variation, summed by tetrahedra", "program": "dft", "known_error": "On 20 ferromagnetic metals in our tests, given their measured structures and orders, it had the measured easy direction for 16 and the anisotropy constant within a factor of two for 10, but another order can reverse its sign. r²SCAN has no unique form for spins that can tilt. On 60 random magnets with small cells, in the DFT code but with smearing, older PAW data and coarser k-meshes, the spin–orbit part in its multicollinear form, which we trust less, differed from the projected form's by a median of 21%, and had the other sign for 6. In the projected form, second variation came within 10% of self-consistent runs for 56 of the 58 of those that had both."}, "notes": ["In the calculated order, spins are opposed in all of the Cr–Cr pairs at 3.77 Å and in none at 3.80 Å. The real crystal's pattern can be another.", "The anisotropy is for 0 K, and includes the dipolar energy. We haven't tested the orbital moments against measurements.", "An element's sites are numbered as they come in the structure.", "The remaining notes are on the crystal's structure and ground state.", "Without a U, r²SCAN+rVV10 can turn an insulating sulfide or selenide with moments into a metal, as r²SCAN did GaV₄S₈ in our tests, though most such metals had no gap in HSE06 either.", "r²SCAN+rVV10 can give a metal moments that are too large, or that the real one lacks, and can choose the wrong order."], "values": {"anisotropy_constant_MJ_per_m3": 0.25, "anisotropy_energy_meV_per_magnetic_atom": 0.18, "easy_axis": "[1 0 −0.29]", "hard_axis": "[0.53 0 1]", "direction_is_clear_of_the_k_point_error": true, "orbital_moments_μB": {"spins along [1 0 −0.29]": {"Cr": 0.001, "Sn": -0.003, "Se1": 0.007, "Se2": 0.002}, "spins along b": {"Cr": -0.009, "Sn": -0.002, "Se1": 0.009, "Se2": 0.003}}}, "structure": {"cell": {"a": 6.701, "b": 3.796, "c": 9.208, "beta": 89.25}, "sites": [["Cr", "2e", 0.0767, 0.25, 0.3313], ["Sn", "2e", 0.4257, 0.25, 0.7038], ["Se", "2e", 0.0627, 0.25, 0.8197], ["Se", "2e", 0.3756, 0.25, 0.1579], ["Se", "2e", 0.7732, 0.25, 0.5095]], "relaxed_in": "r²SCAN+rVV10", "starting_structure": "a calculated one from the Alexandria database"}, "ground_state": {"method": "r²SCAN+rVV10", "program": "dft", "energy_above_hull_meV_per_atom": 39, "magnetic_order": "antiferromagnetic"}, "notes_on_the_results": {"notes": ["Spin–orbit coupling is added to the collinear state by second variation. In r²SCAN the spin moments within atomic spheres are Cr ±2.97, Sn ±0.07, Se1 ±0.14, Se2 ±0.08, Se3 ±0.04 μB.", "The easiest direction is [1 0 −0.29]. Spins along b cost 0.182 meV per magnetic atom more, and along [0.53 0 1], the hardest, 0.379. The barrier between the first two is K = 0.248 MJ/m³, to within about 0.042 from the k-points and how they are summed.", "In meV per magnetic atom, the energy along b less that along [1 0 −0.29] is made of +0.193 from spin–orbit coupling in second variation with smearing, +0.013 from removing the smearing and −0.024 from the dipolar fields between the atoms (without a sample's shape). Half the change in each element's spin–orbit energy is Cr +0.005, Sn −0.059, Se +0.232. That splits what two elements cause together equally between them, and would add up to the first part if second order were exact.", "Orbital moments are means over a site's atoms, projected on orthogonalised (Löwdin) atomic orbitals, in second variation, and positive where parallel to the atom's spin.", "The dipolar part is summed over the spin density of the run without spin–orbit coupling. It leaves out each atom's field on itself, taking an atom to be all the points that lie nearest to it. With touching spheres as the atoms, it would be −0.023 meV per magnetic atom, in place of −0.024.", "In its projected form, r²SCAN sees the spin density only along the direction that is being tested, so a tilt of the spins away from that direction has no exchange field.", "The finest k-mesh has 1,536 points. The directions' energies are summed on it by tetrahedra, which have no smearing but converge more slowly with the k-mesh. The density, the spin and orbital moments and the elements' shares have a Gaussian smearing of 0.1 eV. The PAW data and the cutoff, of 528 eV, are the defaults of the DFT code."]}, "run_times": {"this_property": ["r²SCAN single point (10 atoms, 192 k-points, spin-polarised): 94 s on 8 vCPUs (Intel Xeon).", "NumPy and SciPy, dipolar sum over the spin density: 10 s on 8 vCPUs (Intel Xeon).", "r²SCAN single point with force-theorem magnetic anisotropy, continued from the converged state (10 atoms, 192 k-points, 1,536-point k-mesh for the non-self-consistent bands, spin-polarised): 14 min on 8 vCPUs (Intel Xeon).", "Together these used 2.1 vCPU-hours."]}}